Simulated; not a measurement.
{"series": "Pt through openings in monolayer 1T-SnS₂", "what_changes": "the opening", "about": "These values are gathered from the members' own records, and the series may have further members that aren't given here. A pair of members is compared in the methods that have both. The methods disagree on it if two put it in opposite orders, each by more than any stated margin, and it's otherwise too close to tell if one is within that margin. Signs are counted likewise. A percentage is null where the mean size is within the margin. Agreement between methods doesn't show that they're right.", "quantities": [{"quantity": "the barrier for one neutral atom to pass through, from where it lands on the upper face (0 where it falls into the opening; a low one can hide a deep trap, as it leaves out the energy to get away), in eV", "methods_and_checks": ["Plane-wave PAW DFT in our DFT code, on a neutral, free-standing sheet. r²SCAN+rVV10 (in TaS₂ and NbS₂, rev-vdW-DF2) relaxed the minima and paths, which the learned potential PET-MAD-S 1.6 proposed, and the other functionals are single points at its structures. The barriers are unchecked, as we found no measured one for a metal's passage through a known opening. Against related measurements, mostly on supported sheets or bulk crystals, r²SCAN+rVV10 missed two of our marks. Taking a top under the free atom's energy plus 0.3 eV as passable, it gave 4 of 5 reported outcomes (3 of them inferred with DFT's help), but not the only one that was blocked, Au at bilayer silica. For K on graphene it gave a binding 46% (0.46 eV) stronger, and a height just over 7% lower, than those on graphite, against marks of 25% and 7%. It met our marks on 6 bond lengths in graphene's holes (1.2% off on average; 4 are EXAFS fits of N-doped carbon powders) and on adatoms' sites and magnetism (5 of 6 right, but not Co's site). The search can miss a lower path or minimum. A second one, with other random starts and twice the effort, moved 5 of 58 random cases' barriers by over 0.1 eV: one down by 0.4 eV (53%), and four up by 8 to 14%. Another learned potential led DFT to a barrier over 0.1 eV lower in 2 of 27 (by 4 to 5%), and to such a deeper minimum in 1 of 28 (by 7% of its binding). Cells about twice as large moved 10 barriers by 0.05 eV on average (1.5% of their mean, but 45% of the smallest), and their binding energies by up to 7%, though the cases that depend most on the k-mesh weren't among them. In 4 cases VASP, on the same structures, differed by up to 0.02 eV in the barrier (at most 8%) and up to 0.13 eV in the binding energy (29% of that one)."], "members": [{"member": "no defect", "r²SCAN+rVV10": 2.28, "HSE06+rVV10": 2.23, "rev-vdW-DF2": 2.25, "RPBE": 2.2}, {"member": "one S vacancy in the upper face", "note": "On the way from below the atom meets a trap, out of which it has to climb about 2.2 eV in r²SCAN+rVV10, more than the barrier from that side.", "r²SCAN+rVV10": 1.8, "HSE06+rVV10": 1.59, "rev-vdW-DF2": 1.72, "RPBE": 1.87}, {"member": "two S vacancies, one in each face and as close as they can be", "r²SCAN+rVV10": 1.88, "HSE06+rVV10": 2.12, "rev-vdW-DF2": 1.39, "RPBE": 1.37}], "agreement": {"margin": 0.1, "all methods": {"on_each_member's_sign": {"agree": 3, "disagree": 0}, "on_each_pair's_order": {"agree": 2, "disagree": 1}}, "HSE06+rVV10 against r²SCAN+rVV10": {"on_each_member's_sign": {"agree": 3, "disagree": 0}, "on_each_pair's_order": {"agree": 2, "disagree": 0, "too_close_to_tell": 1}, "mean_difference": -0.00667, "mean_absolute_difference_as_percent_of_the_mean_size": 8.4, "mean_absolute_difference_in_changes_between_members_as_percent_of_their_mean_size": 93.8}, "rev-vdW-DF2 against r²SCAN+rVV10": {"on_each_member's_sign": {"agree": 3, "disagree": 0}, "on_each_pair's_order": {"agree": 2, "disagree": 0, "too_close_to_tell": 1}, "mean_difference": -0.2, "mean_absolute_difference_as_percent_of_the_mean_size": 10.1, "mean_absolute_difference_in_changes_between_members_as_percent_of_their_mean_size": 95.8}, "RPBE against r²SCAN+rVV10": {"on_each_member's_sign": {"agree": 3, "disagree": 0}, "on_each_pair's_order": {"agree": 2, "disagree": 0, "too_close_to_tell": 1}, "mean_difference": -0.173, "mean_absolute_difference_as_percent_of_the_mean_size": 11.1, "mean_absolute_difference_in_changes_between_members_as_percent_of_their_mean_size": 120.8}}}, {"quantity": "the atom's binding energy in the deepest minimum that was found at the opening with the sheet's atoms in their places, from the free atom (positive where it binds), in eV", "methods_and_checks": ["Plane-wave PAW DFT in our DFT code, on a neutral, free-standing sheet. r²SCAN+rVV10 (in TaS₂ and NbS₂, rev-vdW-DF2) relaxed the minima and paths, which the learned potential PET-MAD-S 1.6 proposed, and the other functionals are single points at its structures. The barriers are unchecked, as we found no measured one for a metal's passage through a known opening. Against related measurements, mostly on supported sheets or bulk crystals, r²SCAN+rVV10 missed two of our marks. Taking a top under the free atom's energy plus 0.3 eV as passable, it gave 4 of 5 reported outcomes (3 of them inferred with DFT's help), but not the only one that was blocked, Au at bilayer silica. For K on graphene it gave a binding 46% (0.46 eV) stronger, and a height just over 7% lower, than those on graphite, against marks of 25% and 7%. It met our marks on 6 bond lengths in graphene's holes (1.2% off on average; 4 are EXAFS fits of N-doped carbon powders) and on adatoms' sites and magnetism (5 of 6 right, but not Co's site). The search can miss a lower path or minimum. A second one, with other random starts and twice the effort, moved 5 of 58 random cases' barriers by over 0.1 eV: one down by 0.4 eV (53%), and four up by 8 to 14%. Another learned potential led DFT to a barrier over 0.1 eV lower in 2 of 27 (by 4 to 5%), and to such a deeper minimum in 1 of 28 (by 7% of its binding). Cells about twice as large moved 10 barriers by 0.05 eV on average (1.5% of their mean, but 45% of the smallest), and their binding energies by up to 7%, though the cases that depend most on the k-mesh weren't among them. In 4 cases VASP, on the same structures, differed by up to 0.02 eV in the barrier (at most 8%) and up to 0.13 eV in the binding energy (29% of that one)."], "members": [{"member": "no defect", "r²SCAN+rVV10": 4.97, "HSE06+rVV10": 4.65, "rev-vdW-DF2": 4.98, "RPBE": 3.92}, {"member": "one S vacancy in the upper face", "r²SCAN+rVV10": 6.6, "HSE06+rVV10": 6.42, "rev-vdW-DF2": 6.31, "RPBE": 5.22}, {"member": "two S vacancies, one in each face and as close as they can be", "r²SCAN+rVV10": 6.61, "HSE06+rVV10": 6.43, "rev-vdW-DF2": 6.18, "RPBE": 5.13}], "agreement": {"margin": 0.1, "all methods": {"on_each_member's_sign": {"agree": 3, "disagree": 0}, "on_each_pair's_order": {"agree": 2, "disagree": 0, "too_close_to_tell": 1}}, "HSE06+rVV10 against r²SCAN+rVV10": {"on_each_member's_sign": {"agree": 3, "disagree": 0}, "on_each_pair's_order": {"agree": 2, "disagree": 0, "too_close_to_tell": 1}, "mean_difference": -0.227, "mean_absolute_difference_as_percent_of_the_mean_size": 3.7, "mean_absolute_difference_in_changes_between_members_as_percent_of_their_mean_size": 8.5}, "rev-vdW-DF2 against r²SCAN+rVV10": {"on_each_member's_sign": {"agree": 3, "disagree": 0}, "on_each_pair's_order": {"agree": 2, "disagree": 0, "too_close_to_tell": 1}, "mean_difference": -0.237, "mean_absolute_difference_as_percent_of_the_mean_size": 4.0, "mean_absolute_difference_in_changes_between_members_as_percent_of_their_mean_size": 26.8}, "RPBE against r²SCAN+rVV10": {"on_each_member's_sign": {"agree": 3, "disagree": 0}, "on_each_pair's_order": {"agree": 2, "disagree": 0, "too_close_to_tell": 1}, "mean_difference": -1.3, "mean_absolute_difference_as_percent_of_the_mean_size": 21.5, "mean_absolute_difference_in_changes_between_members_as_percent_of_their_mean_size": 26.2}}}]}